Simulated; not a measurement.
{"subject": "Diffusion of one Ir adatom on bare α-Al₂O₃(0001)", "series": ["Adatoms on bare α-Al₂O₃(0001), in which the adatom changes", "Ir adatoms on bare faces of compounds and semiconductors, in which the substrate changes"], "substrate": "The cell has Al₅₆O₈₄ and one adatom, in 12.58 × 12.58 Å at 120°, and is 22.3 Å high. The slab was cut from the bulk crystal, with 4 Al–O₃–Al layers, of which the lowest is held. Its back is bare. Its lattice constants are r²SCAN+rVV10's. The clean slab was relaxed in each semilocal method, also from one random shake, which found nothing lower by over 0.02 eV.", "method": {"r²SCAN+rVV10": "Plane-wave PAW in the DFT code, with a cutoff of 570 eV (the middle of a smooth one), 2 × 2 k-points centred on Γ, Gaussian smearing of 0.01 eV extrapolated to zero, and a dipole correction. Spin is collinear, with a free moment. Each site and saddle is converged to 0.03 eV/Å on DFT's own forces, and each saddle's DFT curvature along its path is negative or nearly zero, unless a doubt says otherwise. Forces had an SCF tolerance of 1e-6 eV an atom, which is looser than the default. Each energy had the default, and the program's search for lower electronic states.", "rev-vdW-DF2": "Converged in the same way in the same cell, with a cutoff of 510 eV. r²SCAN+rVV10's points didn't give its barriers, so it had a search of its own, from those paths.", "PBEsol": "Converged in the same way in the same cell, with a cutoff of 510 eV. r²SCAN+rVV10's points didn't give its barriers, so it had a search of its own, from those paths.", "HSE06+D3(BJ)": "Single points on r²SCAN+rVV10's structures, at 510 eV, with the search for lower electronic states. D3 has its published weights, under which its coefficients can jump along a path, so the barriers are HSE06's without it. Only each route's highest saddle was repeated.", "search": "The learned potential PET-MAD-S v1.6.0 and then PET-OMat-S v1.0.0, corrected to this case's 142 r²SCAN+rVV10 points, proposed the structures. From 11 unlike places it found 2 sites and traced 4 paths between sites. Exchange with the surface's atoms isn't covered. Every energy here is DFT's, but which sites a saddle joins, and the stability of each point in other directions, rest on that corrected potential. Routes that stop at a minimum beneath the surface weren't sought.", "left_out": "The energies have no zero-point or thermal part, and no spin–orbit coupling. The cell is neutral, and the surface has no defects but those named."}, "known_errors": ["Against 87 measured barriers on flat faces, mostly of metals, r²SCAN+rVV10's median error is 26% (0.08 eV), more often too high than too low, which misses our mark of 20%. Between cases that share an adatom or a substrate and differ by over 0.1 eV, it has the right order in 169 of 186 pairs, with a mean error of 47% of the mean difference. The measurements have errors too, and those of different laboratories sometimes differ severalfold. Only 9 of them aren't on metals (Ge(001), Si(001), TiO2(110), graphene), and there the median error is 31% (0.09 eV), or 26% in PBEsol.", "Against 26 measured adsorption energies of metal atoms, nearly all on metals, r²SCAN+rVV10's median error is 26% (0.53 eV; always guessing the measured median gives 15%), and it binds too strongly in 21. That misses our mark of 10%.", "A harder search from other starts, begun on another potential, was made for 19 random cases of this sort (4 slower ones, on the less symmetric faces above all, had not ended, and may do worse). It changed 1 of 18 barriers by over 0.03 eV (+0.12 eV), and 3 more had a value in only one of the searches. Rearranged structures are only met by chance, and it met one over 0.1 eV below the usual search's lowest in 4 of those cases. In one its lowest site was 0.1 eV (3%) lower.", "Thicker or wider slabs of this sort weren't tried with an adatom."], "meanings": "An adsorption energy is from the clean slab and the free atom, and is negative where the atom binds. A barrier for hopping is the highest saddle on the lowest route that was found from the adatom's lowest site to a copy of it, less that site's energy. A structure counts as rearranged, and not as a site, if an atom of the slab has left its place, or if the adatom lies over 2 Å below where it would touch the slab from above (by covalent radii).", "doubts": ["Some of these results are doubtful; see the notes after them."], "energies_eV": {"barrier for hopping, in the easiest direction": {"r²SCAN+rVV10": 0.345, "rev-vdW-DF2": 0.626, "PBEsol": 0.687, "HSE06": 0.367}, "adsorption energy": {"r²SCAN+rVV10": -2.207, "rev-vdW-DF2": -2.342, "PBEsol": -2.521, "HSE06+D3(BJ)": -2.039}}, "agreement_between_methods": ["The barrier for hopping spans 0.342 eV among these 4 methods, or 68% of their mean size.", "The adsorption energy spans 0.482 eV among these 4 methods, or 21% of their mean size.", "They agree on the sign of each energy that more than one of them gives."], "rates_per_second": {"about": "At 25, 100, 250 and 400 °C, for crossing one copy of that saddle from the site that its barrier counts from, by transition-state theory with no tunnelling or recrossing. Every method takes r²SCAN+rVV10's prefactors, which treat the adatom alone, on a held slab, as a quantum harmonic oscillator. The prefactors haven't been checked against measurements, and an error of 0.1 eV in a barrier changes a rate 49-fold at 25 °C and 5.6-fold at 400 °C.", "hopping, in the easiest direction": {"prefactor": "5.0e12, 5.0e12, 4.9e12, 4.9e12 (from vibrations of 1.4, 2.7 and 5.2 THz at the site, and 1.2 and 3.4 THz across the saddle)", "r²SCAN+rVV10": "7.4e6, 1.1e8, 2.3e9, 1.3e10", "rev-vdW-DF2": "1.3e2, 1.7e4, 4.6e6, 1.0e8", "PBEsol": "1.2e1, 2.6e3, 1.2e6, 3.5e7", "HSE06": "3.1e6, 5.5e7, 1.4e9, 8.8e9", "fastest_over_slowest": "6.0e5, 4.2e4, 2.0e3, 3.6e2"}}, "routes_in_r²SCAN+rVV10": {"barrier for hopping, in the easiest direction": "Routes of this height span the whole plane. On the corrected potential one of them has 4 moves, of 0.5, 0.7, 0.5 and 3.3 Å, and advances by (-3.6, -3.1) Å."}, "sites_and_saddles_in_r²SCAN+rVV10": {"lowest site": {"nearest_neighbours_A": "1 O at 1.99, 1 Al at 2.35", "height_over_the_clean_slab's_outermost_atom_A": 1.66, "most_displaced_atom_of_the_slab": "Al, by 0.46 Å", "adatom's_Bader_charge_e": -0.21, "adatom's_Hirshfeld_moment_muB": 0.94, "cell's_moment_muB": 1.0, "highest_filled_and_lowest_empty_level_at_the_sampled_k_points_from_the_vacuum_eV": {"r²SCAN+rVV10": [-4.8, -3.17], "HSE06+D3(BJ)": [-5.34, -2.66]}, "atoms_around_the_adatom_A": "Ir 0.00 0.00 0.00; O 0.09 0.69 -1.87; Al -1.53 1.30 -1.21; O -0.80 -1.68 -1.77; O 1.74 -1.33 -1.84; Al 0.36 -0.80 -3.06; O -2.74 0.26 -1.85; Al 3.04 -0.26 -1.61; Al 1.26 1.82 -2.70; O 2.76 1.39 -1.82; Al -2.34 -1.26 -2.67; Al -0.55 -3.37 -1.69; O -1.72 2.91 -1.79; O 0.85 3.31 -1.79; O -1.22 -0.35 -3.98"}, "saddle of the hop": {"energy_over_the_lowest_site_eV": 0.345, "nearest_neighbours_A": "1 O at 2.32, 1 Al at 2.46", "height_over_the_clean_slab's_outermost_atom_A": 1.88, "most_displaced_atom_of_the_slab": "Al, by 0.36 Å", "adatom's_Bader_charge_e": -0.14, "adatom's_Hirshfeld_moment_muB": 2.72, "cell's_moment_muB": 3.0, "highest_filled_and_lowest_empty_level_at_the_sampled_k_points_from_the_vacuum_eV": {"r²SCAN+rVV10": [-5.44, -4.05], "HSE06+D3(BJ)": [-5.57, -3.24]}, "adatom's_rough_share_of_the_motion_along_the_path": 0.85, "atoms_around_the_adatom_A": "Ir 0.00 0.00 0.00; O -0.34 -0.95 -2.08; Al -1.90 -0.34 -1.53; O 0.41 1.60 -1.95; O 2.30 -0.28 -2.02; Al 0.81 0.13 -2.97; O -2.17 1.26 -2.08; Al 1.70 2.72 -1.89; Al 2.61 -1.94 -1.87; O 1.30 -3.00 -2.03; Al -1.02 2.19 -3.18; O -3.15 -1.41 -2.02; Al -0.10 -2.47 -3.19; O -1.25 -3.38 -2.02"}, "other site 1": {"energy_over_the_lowest_site_eV": 0.004, "nearest_neighbours_A": "1 O at 2.23, 1 O at 2.36, 1 O at 2.49, 1 Al at 2.60, 1 Al at 3.10", "height_over_the_clean_slab's_outermost_atom_A": 1.62, "most_displaced_atom_of_the_slab": "Al, by 0.38 Å", "adatom's_Bader_charge_e": -0.16, "adatom's_Hirshfeld_moment_muB": 2.61, "cell's_moment_muB": 3.0, "highest_filled_and_lowest_empty_level_at_the_sampled_k_points_from_the_vacuum_eV": {"r²SCAN+rVV10": [-5.07, -3.51]}, "atoms_around_the_adatom_A": "Ir 0.00 0.00 0.00; O -0.96 -0.60 -1.92; O 1.54 -0.18 -1.77; O -0.04 1.79 -1.73; Al -0.67 -2.19 -1.24; Al 0.17 0.35 -3.08; Al -1.62 2.41 -1.49; Al 2.87 0.87 -1.55; O 0.83 -2.81 -1.79; O -2.90 1.36 -1.78; Al -2.53 -0.16 -2.67; Al 1.96 -1.74 -2.64; O 2.60 2.52 -1.75; Al 1.08 2.95 -2.62; O -1.95 -3.24 -1.73; O 0.60 -1.23 -3.96"}}, "in_the_other_searches": {"rev-vdW-DF2": {"lowest site": {"nearest_neighbours_A": "1 O at 2.00, 1 Al at 2.37", "size_of_the_adatom's_moment_muB": 0.9}, "saddle of the easiest hop": {"nearest_neighbours_A": "1 O at 2.34, 1 Al at 2.46", "size_of_the_adatom's_moment_muB": 2.65}}, "PBEsol": {"lowest site": {"nearest_neighbours_A": "1 O at 1.98, 1 Al at 2.35", "size_of_the_adatom's_moment_muB": 0.88}, "saddle of the easiest hop": {"nearest_neighbours_A": "1 O at 2.29, 1 Al at 2.44", "size_of_the_adatom's_moment_muB": 0.95}}}, "clean_surface": {"band_edges_on_a_Γ_centred_3x3_mesh_from_the_vacuum_eV": {"r²SCAN+rVV10": [-6.64, -1.28], "HSE06+D3(BJ)": [-7.36, -1.19]}, "the_same_at_the_k_points_of_the_adatom's_runs,_which_can_miss_the_edges": {"r²SCAN+rVV10": [-6.65, -1.28], "HSE06+D3(BJ)": [-7.36, -1.19]}}, "free_atom": {"moment_muB": {"r²SCAN+rVV10": 3.0, "rev-vdW-DF2": 3.0, "PBEsol": 3.0, "HSE06+D3(BJ)": 3.0}}, "notes_on_the_results": {"doubts": ["In r²SCAN+rVV10, rev-vdW-DF2 and HSE06+D3(BJ) the spin differs between a site and its saddle. The barrier assumes that it changes freely, and a crossing of the two states elsewhere on the path could lie higher."]}, "run_times": ["r²SCAN+rVV10 relaxation of a clean slab (140 atoms): 122 s on 16 vCPUs (AMD EPYC).", "search for sites and paths on the learned potential PET-MAD-S v1.6.0 (141 atoms): 1,158 s on 16 vCPUs (AMD EPYC).", "r²SCAN+rVV10 single points that steer the search in the DFT code, 23 runs (141 atoms): 88 to 1,271 s each on 16 vCPUs (AMD EPYC, Intel Xeon, Intel Xeon 6975P-C).", "search for sites and paths on the learned potential PET-OMat-S v1.0.0, corrected to the DFT points so far, 16 runs (141 atoms): 277 to 7,439 s each on 16 vCPUs (AMD EPYC, Intel Xeon).", "r²SCAN+rVV10 points that settle a minimum, and its search for lower states, in the DFT code, 2 runs (141 atoms): 559 to 776 s each on 16 vCPUs (AMD EPYC).", "r²SCAN+rVV10 points that settle a saddle, and its search for lower states, in the DFT code, 11 runs (141 atoms): 434 to 6,049 s each on 16 vCPUs (AMD EPYC, Intel Xeon).", "r²SCAN+rVV10 single point of a clean slab, with the search for lower states, in the DFT code (140 atoms): 86 s on 16 vCPUs (AMD EPYC).", "r²SCAN+rVV10 states of a free atom in the DFT code (1 atoms): 242 s on 8 vCPUs (AMD EPYC).", "r²SCAN+rVV10 single point of a clean slab, for its band edges, in the DFT code (140 atoms): 7 s on one H200.", "r²SCAN+rVV10 single points for the adatom's vibrations in the DFT code, 2 runs (141 atoms): 560 to 1,102 s each on 16 vCPUs (AMD EPYC, Intel Xeon).", "rev-vdW-DF2 relaxation of a clean slab, 2 runs (140 atoms): 38 to 156 s each on 16 vCPUs (AMD EPYC).", "rev-vdW-DF2 single point of a clean slab, with the search for lower states, in the DFT code (140 atoms): 111 s on 16 vCPUs (AMD EPYC).", "rev-vdW-DF2 states of a free atom in the DFT code (1 atoms): 81 s on 8 vCPUs (AMD EPYC).", "rev-vdW-DF2 points that settle a minimum, and its search for lower states, in the DFT code, 3 runs (141 atoms): 253 to 500 s each on 16 vCPUs (AMD EPYC, Intel Xeon 6975P-C).", "rev-vdW-DF2 points that settle a saddle, and its search for lower states, in the DFT code, 6 runs (141 atoms): 375 to 5,113 s each on 16 vCPUs (AMD EPYC, Intel Xeon).", "rev-vdW-DF2 single points that steer the search in the DFT code, 13 runs (141 atoms): 76 to 456 s each on 16 vCPUs (AMD EPYC, AMD EPYC 9755, Intel Xeon).", "PBEsol relaxation of a clean slab, 2 runs (140 atoms): 20 to 128 s each on 16 vCPUs (AMD EPYC).", "PBEsol single point of a clean slab, with the search for lower states, in the DFT code (140 atoms): 84 s on 16 vCPUs (AMD EPYC).", "PBEsol states of a free atom in the DFT code (1 atoms): 33 s on 8 vCPUs (AMD EPYC).", "PBEsol points that settle a minimum, and its search for lower states, in the DFT code, 3 runs (141 atoms): 416 to 942 s each on 16 vCPUs (Intel Xeon, Intel Xeon 6975P-C).", "PBEsol points that settle a saddle, and its search for lower states, in the DFT code, 3 runs (141 atoms): 263 to 3,029 s each on 16 vCPUs (AMD EPYC, Intel Xeon).", "PBEsol single points that steer the search in the DFT code, 6 runs (141 atoms): 140 to 412 s each on 16 vCPUs (AMD EPYC, Intel Xeon).", "HSE06+D3(BJ) single point of a clean slab, with the search for lower states, in the DFT code (140 atoms): 36 s on one H200.", "HSE06+D3(BJ) states of a free atom in the DFT code (1 atoms): 86 s on 8 vCPUs (AMD EPYC).", "HSE06+D3(BJ) single point of a clean slab, for its band edges, in the DFT code (140 atoms): 9 s on one H200.", "HSE06+D3(BJ) single points, with the search for lower states, in the DFT code (141 atoms): 7,810 s on 32 vCPUs (AMD EPYC 9755)."]}